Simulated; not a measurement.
{"formula": "UIBr2", "space_group": "Cmcm", "property": "electric field gradients and quadrupole couplings", "method": {"name": "r²SCAN+rVV10", "program": "dft", "known_error": "In our tests on 74 crystals, none a known magnet or with a U, 83 quadrupole couplings lay typically 10% from the measured ones, but small ones can be far off, and in four salts with nearly degenerate d orbitals Fe's Mössbauer splittings were mostly 1.6 to 3 times too large."}, "notes": ["The gradients are for atoms at rest. Vzz is the tensor's principal value of largest size. A coupling is the size of eQVzz/h, for the isotope's tabulated quadrupole moment Q (Stone, IAEA, INDC(NDS)-0833, 2021).", "Spin–orbit coupling is left out, which can move the gradients at and beside U and I. In our tests it moved some heavy elements' by next to nothing, and Bi's in Bi₂Se₃ by over half.", "The gradients are those of the magnetic state, whose order, uneven filling of the orbitals or slight distortion can give a site a gradient or an asymmetry that the structure's symmetry forbids. Where it makes a site's atoms differ, the largest is given. An NQR line leaves out the hyperfine field of that order, which would split it.", "The remaining notes are on the crystal's structure and ground state.", "A partly filled 5f shell has several states in r²SCAN, and a calculation can end in one that is up to 0.1 eV per atom above the lowest, with another gap and another ranking of the magnetic orders.", "The ground state's moments on uranium are the spins alone, without the orbital moments that spin–orbit coupling brings. The real moments on uranium, and their order, may be quite different, or they may vanish.", "r²SCAN puts the filled 5f levels of uranium too high and the empty ones too low, so the real gap may be much wider than r²SCAN's, as it was by 1.5 to 2 eV in our tests of three dioxides.", "With spin–orbit coupling a gap in r²SCAN+rVV10 is usually too narrow, so it needn't be nearer the real one than the gap without.", "r²SCAN+rVV10 can choose the wrong magnetic order, or give one to a crystal that really has none."], "caution": "The crystal's structure or ground state is in some doubt; see the notes after the results.", "structure": {"cell": {"a": 4.258, "b": 13.174, "c": 9.227}, "sites": [["U", "4c", 0, 0.2431, 0.25], ["I", "4c", 0, 0.5661, 0.25], ["Br", "8f", 0, 0.1527, 0.5659]], "relaxed_in": "r²SCAN+rVV10", "starting_structure": "a calculated one from the Alexandria database"}, "values": {"sites": {"U": {"Vzz_1e21_V_per_m2": null}, "I": {"Vzz_1e21_V_per_m2": -20.8, "asymmetry": 0.42, "isotope": "127I", "quadrupole_coupling_size_MHz": 346, "highest_NQR_line_MHz": 101}, "Br": {"Vzz_1e21_V_per_m2": -8.44, "asymmetry": 0.56, "Vzz_axis": "at 74° to its shortest bond (to U)", "isotope": "79Br", "quadrupole_coupling_size_MHz": 63.0, "highest_NQR_line_MHz": 33.1}}}, "ground_state": {"method": "r²SCAN+rVV10", "program": "dft", "energy_above_hull_meV_per_atom": 9, "magnetic_order": "ferromagnetic", "kind_of_order_is_decided_in_this_method": false}, "notes_on_the_results": {"notes": ["In 10²¹ V/m², Vzz comes out as −8.69 (asymmetry 0.16) at U. That isn't given as a value, since the f shell may be partly filled, and this calculation can't be relied on for which of its orbitals are filled.", "By Löwdin's projections, Br's p orbital along the axis of Vzz holds 1.83 electrons, and the two across it 1.74 each on average. These counts move charge from anions to cations, so they compare only between sites with like neighbours, and to about 0.03 electron. In our tests an imbalance of under 0.2 electron followed the gradient poorly.", "The remaining notes are on the crystal's structure and ground state.", "The magnetic order is undecided, since the lowest states are too close to rank with confidence.", "The gap depends on the order: in r²SCAN+rVV10 and on the same k-points, another state, with opposed spins and no net moment, has a gap that is 0.17 eV wider."]}, "run_times": {"this_property": ["r²SCAN+rVV10 single point with electric field gradients (8 atoms, 192 k-points, spin-polarised): 33 s on 16 vCPUs (Intel Xeon).", "r²SCAN+rVV10 single point (8 atoms, 192 k-points, spin-polarised): 42 s on 16 vCPUs (Intel Xeon).", "Together these used 20 vCPU-minutes."]}}